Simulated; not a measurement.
{"formula": "C10H14N2O6S2", "space_group": "P2_1/c", "property": "relaxed structure and formation energy", "method": {"name": "r²SCAN+rVV10", "program": "dft", "known_error": "On molecular and organic crystals with hydrogen in our tests, none with a Hubbard U, it put 14 formation energies 0.1 eV per atom below their measured enthalpies, and made volumes 5% too small, on average. Its competing phases and elements may have used any of our builds. Put on one zero, their energies agreed within 0.13 meV per atom in nine of ten, but about one magnetic run in fifty ended in another state."}, "notes": ["The hull is built from a list of measured and predicted phases of these elements, in the same method. Most of those were relaxed by a learned potential and then loosely by DFT, which in a few left the potential's cell as it was.", "The formation energy leaves out zero-point energy, which matters with so much hydrogen, and in our tests those of compounds rich in N–H bonds lay 0.06 to 0.19 eV per atom below their measured enthalpies.", "The cohesive energy is relative to free atoms, and not to free molecules.", "An organic compound can lie far above the hull and still keep, since its bonds change only over high barriers.", "The groups are judged by their atoms' distances, and leave out bonds to metals.", "A label such as C1 counts that element's sites, in the structure's order.", "The formation energy is relative to graphite, H₂ molecules, O₂ molecules, N₂ molecules and orthorhombic S₈.", "Our list of phases has no other structure of this formula, so none was compared.", "In a crystal of molecules, the gap in r²SCAN+rVV10 was typically 35 to 45% narrower than by G₀W₀ in our tests."], "values": {"formation_energy_eV_per_atom": -0.483, "energy_above_hull_meV_per_atom": 137, "cohesive_energy_eV_per_atom": 4.68, "band_gap_eV": 3.07, "gap_is_direct": true, "least_direct_gap_eV": 3.07, "density_g_per_cm3": 1.71, "volume_Å3_per_atom": 9.2, "magnetic_order": "none", "covalent_groups_of_non_metals_per_formula_unit": {"C10H6O6S2": 1, "NH4": 2}, "dimensions_of_bonding": 0, "is_polar": false, "nearest_neighbours_Å": {"H–N": 1.03, "C–H": 1.08, "C–C": 1.37, "O–S": 1.46}, "neighbours": {"C1, C3 and C4": "1 H at 1.08 Å and 2 C at 1.37 to 1.41 Å (C–C–C 120 to 121°)", "C2": "3 C (1 at 1.41 and 2 at 1.43 Å)", "C5": "2 C at 1.37 and 1.43 Å (121° apart) and 1 S at 1.78 Å", "H1, H2 and H3": "1 C at 1.08 Å", "H4, H5, H6 and H7": "1 N at 1.03 to 1.04 Å, facing 1 O at 1.77 to 1.84 Å (N–H···O 158 to 179°)", "O1, O2 and O3": "1 S at 1.46 to 1.48 Å", "N": "4 H (3 at 1.03 and 1 at 1.04 Å)", "S": "3 O (2 at 1.46 and 1 at 1.48 Å) and 1 C at 1.78 Å"}, "lowest_mixture_of_other_formulas": [{"formula": "(NH4)2SO4", "space_group": "Pna2_1", "share_of_atoms": 0.331, "formation_energy_eV_per_atom": -0.92, "structure_is_from": "the Materials Project"}, {"formula": "C", "share_of_atoms": 0.294}, {"formula": "H2O", "space_group": "R-3", "share_of_atoms": 0.265, "formation_energy_eV_per_atom": -1.067, "structure_is_from": "the Materials Project"}, {"formula": "(NH4)2S5", "space_group": "P2_1/c", "share_of_atoms": 0.11, "formation_energy_eV_per_atom": -0.3, "structure_is_from": "the Materials Project"}], "energy_above_that_mixture_meV_per_atom": 137}, "structure": {"cell": {"a": 11.277, "b": 7.194, "c": 7.899, "beta": 102.53}, "sites": [["C", "4e", 0.0026, 0.1767, 0.1255], ["C", "4e", 0.0626, 0.0266, 0.5257], ["C", "4e", 0.0919, 0.2033, 0.6017], ["C", "4e", 0.1205, 0.7275, 0.4218], ["C", "4e", 0.1522, 0.6016, 0.9956], ["H", "4e", 0.0267, 0.0412, 0.1817], ["H", "4e", 0.1859, 0.2431, 0.6449], ["H", "4e", 0.19, 0.6342, 0.3962], ["H", "4e", 0.3755, 0.0871, 0.2397], ["H", "4e", 0.3827, 0.1705, 0.0426], ["H", "4e", 0.3875, 0.563, 0.5796], ["H", "4e", 0.5055, 0.0684, 0.173], ["O", "4e", 0.3149, 0.1213, 0.4261], ["O", "4e", 0.3417, 0.0154, 0.7238], ["O", "4e", 0.3759, 0.6981, -0.0017], ["N", "4e", 0.4122, 0.0665, 0.1317], ["S", "4e", 0.3083, 0.5382, 0.041]], "relaxed_in": "r²SCAN+rVV10", "before_relaxation": {"source": "a measured one from the Crystallography Open Database", "space_group": "P2_1/c", "cell": {"a": 11.377, "b": 7.339, "c": 7.997, "beta": 103.43}, "sites": [["C", "4e", 0.0045, 0.1834, 0.1251], ["C", "4e", 0.0623, 0.0257, 0.5265], ["C", "4e", 0.092, 0.1991, 0.603], ["C", "4e", 0.1185, 0.732, 0.4247], ["C", "4e", 0.151, 0.6017, 0.9979], ["H", "4e", 0.0265, 0.0671, 0.1747], ["H", "4e", 0.1745, 0.2336, 0.6394], ["H", "4e", 0.1788, 0.6493, 0.4074], ["H", "4e", 0.376, 0.083, 0.221], ["H", "4e", 0.386, 0.16, 0.058], ["H", "4e", 0.391, 0.538, 0.594], ["H", "4e", 0.493, 0.072, 0.169], ["O", "4e", 0.3156, 0.1089, 0.4309], ["O", "4e", 0.3409, 0.0133, 0.7249], ["O", "4e", 0.3721, 0.7026, 0.0101], ["N", "4e", 0.4101, 0.0731, 0.1328], ["S", "4e", 0.307, 0.5428, 0.0458]]}}, "measured": ["Measured at 298 K: a = 11.377 Å, b = 7.339 Å, c = 7.997 Å and β = 103.43° (Sakwa and Wheeler, Acta Crystallographica C, 2003; COD 2013273). The relaxed volume is 3.7% smaller. In the measured cell, the relaxed fractional coordinates put every atom but H within 0.12 Å of its measured place, and every H within 0.22 Å. A measured place of H is often rough, above all where it was found with X-rays, which hardly see H and put it too near the atom that it is bonded to."], "notes_on_the_results": {"notes": ["DFT reaches this structure both by itself and after a learned potential has taken the relaxation's first steps. No distortion of lower symmetry was looked for, except any that an order of spins or orbitals brings, so the crystal may be unstable against one.", "The strongest bonds, judged by their lengths, form separate C₁₀H₆O₆S₂ and NH₄ groups, and the shortest contact between those is H–O at 1.77 Å. Between atoms other than H it is O–N at 2.81 Å.", "No moments survive from a start with parallel spins.", "The band gap is direct, at the zone-boundary point k = (0.5, 0, 0). Here k is in the reciprocal axes of the conventional cell."]}, "run_times": {"relaxation_and_ground_state": ["The learned potential PET-MAD, first guess at the structure, which DFT may not use (68 atoms): 41 s on 4 vCPUs (AMD EPYC).", "r²SCAN+rVV10 single point, 2 runs (68 atoms, 18 k-points, spin-polarised): 12 s each on 16 vCPUs (AMD EPYC).", "r²SCAN+rVV10 relaxation, 4 runs (68 atoms): from 16 s (12 k-points, 8 steps) to 37 s (18 k-points, 12 steps) on 16 vCPUs (AMD EPYC), summing to 89 s.", "r²SCAN+rVV10 single point with band energies, 2 runs (68 atoms, 18 k-points): 14 s (bands at 18 k-points) and 26 s (bands at 68 k-points) on 16 vCPUs (AMD EPYC).", "Together these used 44 vCPU-minutes."]}}